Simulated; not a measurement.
{"formula": "ScIrF6", "space_group": "R-3", "property": "band gap", "method": {"name": "HSE06, without phonons or spin–orbit coupling, but for the values that name the coupling", "program": "dft", "known_error": "We have no test on such crystals, and in our tests on nine compounds of Pd, Pt or Ir without moments, none an oxide, fluoride or chloride, HSE06 missed the measured gap by 0.3 eV on average, either way."}, "notes": ["If this gap lies between the filled and the empty d levels of Ir, excitations within that shell can absorb light far below it.", "The change that spin–orbit coupling makes to the gap is from HSE06 made self-consistent with it.", "Coordinates of k are in the reciprocal axes of the conventional cell."], "values": {"band_gap_eV": 4.24, "gap_type": "indirect", "valence_top_at": "zone-boundary point k = (0, 0, 1.5)", "conduction_bottom_at": "zone-boundary point k = (0, 0.5, 1)", "least_direct_gap_eV": 4.3, "least_direct_gap_at": "zone-boundary point k = (0, 0.5, 1)", "band_gap_with_spin_orbit_eV": 3.87, "least_direct_gap_with_spin_orbit_eV": 4.02}, "structure": {"cell": {"a": 5.144, "c": 14.101}, "sites": [["Sc", "3a", 0, 0, 0], ["Ir", "3b", 0, 0, 0.5], ["F", "18f", 0.0029, 0.3694, 0.2502]], "relaxed_in": "r²SCAN", "starting_structure": "a calculated one from the Alexandria database"}, "ground_state": {"method": "r²SCAN", "program": "dft", "energy_above_hull_meV_per_atom": 20, "band_gap_eV": 2.58, "band_gap_with_spin_orbit_eV": 2.21, "magnetic_order": "none"}, "run_times": {"this_property": ["HSE06 single point with band energies, 2 runs (8 atoms): 7 s (50 k-points, bands at 1 k-point) and 13 s (98 k-points, bands at 3 k-points) on 16 vCPUs (AMD EPYC).", "HSE06+SOC single point with band energies (8 atoms, 50 k-points, bands at 1 k-point): 49 s on 16 vCPUs (AMD EPYC).", "Together these used 18 vCPU-minutes."]}}